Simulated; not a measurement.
{"formula": "IrAsTe", "space_group": "P2_13", "property": "Raman spectrum", "method": {"name": "harmonic modes at Γ, from force constants, Born charges and Raman tensors by perturbation theory in r²SCAN, with Placzek's formula for a powder's areas at 532 nm and 300 K, off resonance", "program": "The DFT code, with our own scripts for the modes, their symmetries and their areas", "known_error": "In our tests on 40 insulators, half of 110 measured Raman lines were met within 1.4%, and nine in ten within 7%; the line of largest area was the one that is measured strongest in 8 of 10 crystals (whose spectra we took from memory), and no efficiency was set against a measured one."}, "notes": ["Strongest means of largest area. Widths aren't calculated, and a narrow line may stand taller.", "Only a few kinds of bond are examined in naming a mode's motion, so it may also stretch others.", "Stability away from Γ wasn't calculated.", "The values leave out spin–orbit coupling."], "caution": "Some of these results are doubtful; see the notes after them.", "values": {"lines_allowed_by_symmetry": 14, "strongest_line_cm-1": 229, "strongest_line_percent_of_area": 50, "strongest_line_efficiency_1e-9_per_cm_per_sr": 3700, "total_efficiency_1e-9_per_cm_per_sr": 7500, "lines": [{"frequency_cm-1": 105, "symmetry": "A", "area_percent_of_strongest": 35, "kinetic_energy_and_motion": "Ir 48%, Te 40%"}, {"frequency_cm-1": 109, "symmetry": "T", "area_percent_of_strongest": 2, "kinetic_energy_and_motion": "Ir 54%, Te 31%"}, {"frequency_cm-1": 121, "symmetry": "E", "area_percent_of_strongest": 8, "kinetic_energy_and_motion": "Ir 66%, Te 28%"}, {"frequency_cm-1": 153, "symmetry": "T", "area_percent_of_strongest": "<1", "kinetic_energy_and_motion": "Ir 94%"}, {"frequency_cm-1": 162, "symmetry": "A", "area_percent_of_strongest": 12, "kinetic_energy_and_motion": "Ir 52%, Te 39%"}, {"frequency_cm-1": 165, "symmetry": "T", "area_percent_of_strongest": "<1", "kinetic_energy_and_motion": "Te 63%, Ir 29%"}, {"frequency_cm-1": 181, "symmetry": "E", "area_percent_of_strongest": 4, "kinetic_energy_and_motion": "Te 65%, As 21%"}, {"frequency_cm-1": 188, "symmetry": "T", "area_percent_of_strongest": 3, "kinetic_energy_and_motion": "Te 67%, Ir 17%, As 16%"}, {"frequency_cm-1": 202, "symmetry": "T", "area_percent_of_strongest": 5, "kinetic_energy_and_motion": "Te 67%, Ir 28%"}, {"frequency_cm-1": 225, "symmetry": "E", "area_percent_of_strongest": 8, "kinetic_energy_and_motion": "As 73%, Ir 20%; stretches Ir–As"}, {"frequency_cm-1": 229, "symmetry": "A", "area_percent_of_strongest": 100, "kinetic_energy_and_motion": "As 79%, Te 21%; stretches As–Te"}, {"frequency_cm-1": 231, "symmetry": "T", "area_percent_of_strongest": 4, "kinetic_energy_and_motion": "As 80%; stretches Ir–As"}, {"frequency_cm-1": 238, "symmetry": "T", "area_percent_of_strongest": 2, "kinetic_energy_and_motion": "As 80%, Ir 16%; stretches Ir–As"}, {"frequency_cm-1": 250, "symmetry": "T", "area_percent_of_strongest": 18, "kinetic_energy_and_motion": "As 74%, Te 25%; stretches As–Te"}], "optical_modes_by_where_symmetry_allows_them": {"Raman": "3A + 3E", "Raman and infrared": "8T"}, "mean_electronic_permittivity": 17.07}, "structure": {"cell": {"a": 6.204}, "sites": [["Ir", "4a", 0.0111, 0.0111, 0.0111], ["As", "4a", 0.6221, 0.6221, 0.6221], ["Te", "4a", 0.3784, 0.3784, 0.3784]], "relaxed_in": "r²SCAN", "starting_structure": "a calculated one from the Materials Project"}, "ground_state": {"method": "r²SCAN", "program": "dft", "energy_above_hull_meV_per_atom": 0, "magnetic_order": "none"}, "notes_on_the_results": {"notes": ["In the vibration at 229 cm⁻¹, with the largest move of an atom taken as 0.1 Å, the first-order changes of length include +0.02 Å for Ir–As (2.52 Å long) and −0.14 Å for As–Te (2.62 Å long).", "With a least direct gap of only 1.62 eV in r²SCAN, the Raman strengths are rough, and in our test a gap of 1.2 eV gave ZnO the wrong strongest line. They grow fast as a gap narrows, so any error in the gap shows in them, and a laser of 2.33 eV that is near the real gap, or above it, gives other strengths, by resonance.", "Polar modes are given at their transverse frequencies, with only the Raman area that is scattered within about 15 cm⁻¹ of those. Their longitudinal and oblique waves scatter at other frequencies, up to 256 cm⁻¹, and are left out of the lines, the total and the shares.", "The remaining notes are on the crystal's structure and ground state.", "Without spin–orbit coupling, a narrow gap in r²SCAN of a compound of Sb, Te, Hg or Tl can be too wide as well as too narrow."]}, "run_times": {"this_property": ["r²SCAN DFPT Γ-point phonons, permittivity and Born charges with their ground state (12 atoms, 54 k-points, further k-points of its own for the field's response): 68 s on 4 vCPUs (AMD EPYC 9R45).", "r²SCAN DFPT Raman tensors and χ⁽²⁾ with their ground state (12 atoms, 4×4×4 k-mesh, further k-points of its own for the field's response): 3.3 min on 16 vCPUs (Intel Xeon).", "Together these used 58 vCPU-minutes."]}}